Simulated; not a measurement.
{"formula": "Ti4Nb2C3P3", "space_group": "C2/c", "property": "plasma frequency and Fermi velocity", "method": {"name": "r²SCAN", "program": "The DFT code and BoltzTraP2 26.3.1", "known_error": "In our tests on 28 metals, its plasma frequencies missed the measured ones by 13% in the median and were mostly too high, most of all in the magnets Fe and FeSn, at 1.7 and 2.6 times the measured."}, "notes": ["BoltzTraP2 interpolated the bands from 1392 irreducible k-points. The sums over the Fermi surface are at 300 K, without spin–orbit coupling. The plasma frequency is Drude's, unscreened. All electrons are taken to have one mean free path λ, which isn't calculated. Correlations that make electrons heavier are left out."], "values": {"plasma_frequency_eV": 2.95, "rms_fermi_velocity_1e5_m_per_s": 3.74, "resistivity_times_mean_free_path_1e-16_ohm_m2": 21.7, "lowest_plasma_frequency_eV": 2.24, "highest_plasma_frequency_eV": 3.27, "resistivity_times_mean_free_path_along_best_axis_1e-16_ohm_m2": 17.6, "resistivity_times_mean_free_path_along_worst_axis_1e-16_ohm_m2": 37.7}, "structure": {"cell": {"a": 9.677, "b": 5.59, "c": 11.91, "beta": 105.72}, "sites": [["Ti", "8f", 0.1171, 0.0811, 0.1012], ["Ti", "8f", 0.2152, 0.0846, 0.3988], ["Nb", "8f", 0.0504, 0.4158, 0.898], ["C", "4c", 0.25, 0.25, 0], ["C", "8f", 0.085, 0.2454, 0.5], ["P", "4e", 0, 0.9255, 0.25], ["P", "8f", 0.1713, 0.4122, 0.2504]], "relaxed_in": "r²SCAN", "starting_structure": "a calculated one from the Open Quantum Materials Database"}, "ground_state": {"method": "r²SCAN", "program": "dft", "energy_above_hull_meV_per_atom": 0, "magnetic_order": "none"}, "notes_on_the_results": {"notes": ["The plasma frequency is 3.27 eV along b, 3.21 along a and 2.24 normal to the ab plane, with a root mean square of 2.95. On their own k-mesh, these sums have 0.31 states per eV and atom at the Fermi level.", "The resistivity times λ is 17.6 × 10⁻¹⁶ Ω m² along b, 18.3 along a and 37.7 normal to the ab plane, with a harmonic mean of 21.7."]}, "run_times": {"this_property": ["r²SCAN single point with band energies, 8 runs (24 atoms, 144 k-points): from 27 s (bands at 518 k-points) to 74 s (bands at 199 k-points) on 16 vCPUs, summing to 5.8 min.", "BoltzTraP2, band interpolation and Boltzmann transport, 4 runs (24 atoms): from 2 s (10 bands, 86 irreducible k-points) to 9 s (12 bands, 1,392 irreducible k-points) on 4 vCPUs (AMD EPYC), summing to 18 s.", "Together these used 94 vCPU-minutes."]}}